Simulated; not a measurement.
{"formula": "CsPbF3", "space_group": "Pm-3m", "property": "band gap", "method": {"name": "HSE06, without phonons or spin–orbit coupling, but for the values that name the coupling", "program": "dft", "known_error": "In our tests on ten halides of Tl or Pb, HSE06 without spin–orbit coupling missed the measured gap by 0.3 eV on average, either way."}, "notes": ["The change that spin–orbit coupling makes to the gap is from HSE06 made self-consistent with it.", "In our tests on five halides of Tl or Pb, HSE06's gap with the coupling was 0.4 to 1.0 eV narrower than the measured one.", "The remaining notes are on the crystal's structure and ground state.", "A real form can lie above another if it is made at high pressure or temperature. DFT can also misrank two forms, as r²SCAN puts rutile above anatase, and hcp Co above bcc."], "caution": "The crystal's structure or ground state is in some doubt; see the notes after the results.", "structure": {"cell": {"a": 4.832}, "sites": [["Cs", "1a", 0, 0, 0], ["Pb", "1b", 0.5, 0.5, 0.5], ["F", "3c", 0, 0.5, 0.5]], "relaxed_in": "r²SCAN", "starting_structure": "a measured one from the Crystallography Open Database"}, "values": {"band_gap_eV": 3.81, "gap_type": "direct", "valence_top_at": "R", "conduction_bottom_at": "R", "least_direct_gap_eV": 3.81, "band_gap_with_spin_orbit_eV": 2.69, "least_direct_gap_with_spin_orbit_eV": 2.69}, "ground_state": {"method": "r²SCAN", "program": "dft", "energy_above_hull_meV_per_atom": 13, "band_gap_eV": 3.18, "band_gap_with_spin_orbit_eV": 2.06, "magnetic_order": "none"}, "notes_on_the_results": {"notes": ["The remaining notes are on the crystal's structure and ground state.", "The crystal lies 13 meV per atom above another structure of this formula, one built by analogy with a form of CsSnF₃, in space group Pnma."]}, "run_times": {"this_property": ["HSE06 single point with band energies (5 atoms, 54 k-points, bands at 1 k-point): 6 s on 16 vCPUs (AMD EPYC).", "HSE06 single point (5 atoms, 32 k-points): 7 s on 16 vCPUs (AMD EPYC).", "HSE06+SOC single point (5 atoms, 32 k-points): 11 s on 16 vCPUs (AMD EPYC).", "Together these used 6.4 vCPU-minutes."]}}